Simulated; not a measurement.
{"title": "HF breaking the Ge–Ge back bond of (*Ge)(*GeH)₂GeF, with H₂O as the proton's relay, on Ge(110), with one H on each top Ge atom", "sort": "cleavage of a back bond", "process": "chemical etching, by neutral molecules or atoms in a vacuum, with no ions, light or solvent", "equation": "(*Ge)(*GeH)₂GeF + HF(g) + H₂O(g) → (*GeH)₂GeF₂ + *GeH + H₂O(g)", "notation": "A star marks an atom that is bound to the rest of the solid, a dot a dangling bond, and (g) one molecule or atom in the gas.", "surface": "Ge(110), with one H on each top Ge atom. On the reacting Ge atom, F took the place of H.", "molecules": ["HF, hydrogen fluoride", "H₂O, water"], "series": [{"series": "A molecule breaks one of a surface atom's bonds (the etchant: HF; the surface: Ge(110), with one H on each top Ge atom; the site: 1; the bond: to *Ge (a back bond); the atom's end groups: F; the atom's bonds to the solid: 3)", "what_changes": "the proton's relay", "here": "H₂O"}, {"series": "A molecule breaks one of a surface atom's bonds (the etchant: HF; the proton's relay: H₂O; the surface: Ge(110), with one H on each top Ge atom; the site: 1; the atom's end groups: F; the atom's bonds to the solid: 3; the kind of bond: one to the solid)", "what_changes": "the bond", "here": "to *Ge (a back bond)"}, {"series": "A molecule breaks one of a surface atom's bonds (the etchant: HF; the proton's relay: H₂O; the surface: Ge(110), with one H on each top Ge atom; the site: 1; the bond: to *Ge (a back bond); the atom's bonds to the solid: 3)", "what_changes": "the atom's end groups", "here": "F"}, {"series": "A molecule breaks one of a surface atom's bonds (the etchant: HF; the proton's relay: H₂O; the atom's end groups: F; the atom's bonds to the solid: 3; the kind of bond: one to the solid)", "what_changes": "the surface and its site, and where an atom has unlike bonds the one that breaks", "here": "Ge(110), with one H on each top Ge atom; site 1; (*Ge)(*GeH)₂GeF; bond to *Ge (a back bond)"}, {"series": "A molecule breaks one of a surface atom's bonds (the etchant: HF; the proton's relay: H₂O; the surface: Ge(110), with one H on each top Ge atom; the site: 1; the atom's end groups at first: F; the kind of bond: one to the solid; the earlier steps' gas: HF)", "what_changes": "the number of earlier steps on that atom, and where an atom has unlike bonds the one that breaks", "here": "0, (*Ge)(*GeH)₂GeF, bond to *Ge (a back bond)"}], "method": {"slab": "The slab was cut from the bulk crystal, with 5 atomic layers and an H-capped back. The lowest layer and its H are held. For this record DFT relaxed all but the 24 held atoms of the slab's 84 (Ge₆₀H₂₃F), in a periodic cell of 12.00 by 11.31 Å at 90° (1.36 nm²) that is 27.5 Å high. The cell's sides and the held atoms' places were set beforehand, with our DFT code, another plane-wave PAW code.", "dft": "Plane-wave PAW DFT in VASP 6.6.1, with a cutoff of 500 eV, a 2×2 mesh of k-points shifted from Γ by 0.5 and 0.5 of a step, Gaussian smearing of 0.01 eV and a dipole correction. Each gas is one molecule in a box, at the same cutoff. The PAW datasets are VASP's F_GW_new, Ge_GW, Ge_d, H_GW and O_GW_new, whose projectors are applied in real space on slabs. Of an element's two, the one with the d shell as valence is for its atoms in the bonds that the search named, those that leave, those bound to N, O or F before the step, and a gas's. Structures were converged on r²SCAN+rVV10's own forces, to 0.045 eV/Å unless a doubt says otherwise, by our optimiser, in which a learned potential only chooses the next point. Each energy is then a single point from a fresh start, with its total moment held at a whole number. Where a closed shell on a slab had orbitals that polarise easily, or a narrow gap, a start with opposed moments was tried too, and a triplet if that won, if the gap was narrow or, in r²SCAN+rVV10, if one atom had filled and empty levels close together. A molecule with a small gap was tried at other total moments. Other methods began from r²SCAN+rVV10's moments, and on a slab kept an open shell's total. The lowest state is given, and that search can miss a lower one. The values in HSE06-D3(BJ), rev-vdW-DF2 and RPBE are such single points on r²SCAN+rVV10's structures, and not those methods' own minima or saddles. RPBE has no dispersion term, so can put a state that dispersion binds, as it does a large adsorbed molecule, far too high. Short launches in RPBE start each run, seed its spins, and print the charges of r²SCAN+rVV10's orbitals, which they then hold still. Their energies and forces, of which VASP can warn, aren't used. HSE06's exact exchange is on VASP's coarser grid (PRECFOCK = Fast), which by an estimate puts about 1% of such cases off by 0.02 to 0.05 eV, or over 10% of a small value.", "search": "Paths were searched with the potential PET-MAD (PET-MAD-S 1.6, learned from r²SCAN without spin), with D3(BJ) added. From 1 choice of reacting atoms it relaxed 154 poses with the bonds half made, tried to climb from 4 of them to saddles, and drove the bonds from 42 other starts, and found 6 paths, repeats included. 4 of the lowest paths were then tried in DFT. The record gives one that runs downhill from the gas if there is one, and otherwise the lowest, preferring those without side reactions. Each saddle has a negative curvature in DFT, and was followed down on both sides. A lower path, or another reaction altogether, may exist. Any barrier between the gas and the path's start wasn't searched for in DFT. Beside those counts, a second search from 24 new starts, with another learned potential, offered DFT two further paths. The path that is given came from it. The lowest product was also sought by a second search, from new starts.", "clusters": "A value “on a cluster” is the slab's in HSE06-D3(BJ), plus the named method's less HSE06-D3(BJ)'s on H18F2Ge7O, which is cut from each structure around the reacting atoms, with H on its 13 cut bonds. A gas is its own cluster. Those runs are PySCF's, all-electron and scalar-relativistic (X2C), with density fitting and no counterpoise correction. The functionals are in x2c-TZVPPall with added diffuse functions, and the VV10 and rVV10 terms are evaluated on densities that were converged without them. Whatever the cluster leaves out, such as most of a molecule's binding by dispersion, stays the hybrid's. As a test of the cut, the change from r²SCAN+rVV10 to HSE06-D3(BJ) in the barrier differs by 0.07 eV between cluster and slab, or 4% of that value. In six steps of deposition, ωB97M-V's values on a cluster lay a mean 0.07 eV (6%) from its values on the whole slab in our DFT code, mostly binding more, and 0.19 eV (25%) for one adsorption.", "zero_point_terms": "They are harmonic, from the vibrations of 15 atoms at and around the reacting bonds, with all the others held. DFT's are from central differences of 0.03 Å, which soften the turning of an X–H, so that a free H₂'s or HF's reads up to about 200i cm⁻¹. "}, "known_errors": ["Where 17 saddles from the same search were set against experiments, mostly for small molecules on silicon and metals, r²SCAN+rVV10's energy from the gas was off by 0.38 eV on average (70% of their mean size), and too low in 16. Against seven measured activation energies of eliminations from silanes, halodisilanes and germanes in the gas, r²SCAN+rVV10 with zero-point terms was off by 0.18 eV on average (8%), and missed our mark on the changes between like reactions (0.28 eV off, or about 100% of their mean size). On those molecules ωB97M-V (7%) and CCSD(T) (5%) met our marks. The highest step of one atom's removal didn't predict the measured activation energies of eight whole etches of Si and SiO₂, and missed our mark. Three of those, all by halogens or their atoms, had a stage for which no path to a stable product was found, and the other five were off by 0.8 eV on average (about 80%). These checks, and any counts of repeated searches, are from calculations in our DFT code, another code. The quickest 26 of 28 steps that were searched afresh in both codes had the same sort of outcome, though in one a search found only a part of the path. Their r²SCAN+rVV10 barriers and other energies differed by a mean 0.018 eV (under 2%), and by at most 0.05 eV but for two reaction energies (0.13 and 0.28 eV), whose searches probably found different products. The other 2 weren't compared.", "In a random 44 steps with a whole barrier, a harder search from another seed moved that by a mean 0.04 eV (3%), and lowered no highest saddle by over 0.05 eV, but in two it found only a barrier 0.3 or 0.5 eV (5 or 48%) higher. Of eight with a partial or stray path, it lowered one by 1.05 eV (75% of those barriers' mean). Of 11 with no barrier, it gave a saddle in one. ", "Energies are electronic ones, extrapolated to no smearing, with no zero-point, thermal or entropy terms and no spin–orbit coupling. They hold for this slab and coverage, and the slab's size wasn't varied for this case."], "doubts": ["Some of these results are doubtful; see the notes after them."], "reacting_bonds": {"mechanism_searched": "The reacting Ge atom gains F, and the Ge atom from which it parts gains H. The proton goes by way of H₂O, which takes it and gives up one of its own.", "site_and_mechanism": "by a relay", "bonds_to_form": ["Ge49–F85", "O87–H86", "Ge45–H88"], "bonds_to_break": ["F85–H86", "O87–H88", "Ge49–Ge45"]}, "outcome": "Two saddles were found on the path.", "values": [{"quantity": "barrier", "definition": "The energy of saddle 1 less that of the adsorbed complex. It's the path's largest rise from a minimum to a later saddle. The path itself starts 0.46 eV above the latter, and no barrier between those two was calculated.", "eV": {"r²SCAN+rVV10": 1.85, "HSE06-D3(BJ)": 1.97, "rev-vdW-DF2": 1.72, "RPBE": 2.11, "ωB97M-V on a cluster": 1.95}, "agreement": "The slab's 3 methods with dispersion span 0.25 eV, or 14% of r²SCAN+rVV10's value.", "zero_point_term_to_add_eV": {"r²SCAN+rVV10": -0.04}}, {"quantity": "saddle's energy from the gas", "definition": "The energy of saddle 1 less that of the reactants apart. It's negative where the saddle lies below the gas's level.", "eV": {"r²SCAN+rVV10": 0.9, "HSE06-D3(BJ)": 1.08, "rev-vdW-DF2": 0.83, "RPBE": 1.64, "ωB97M-V on a cluster": 1.11}, "agreement": "The slab's 3 methods with dispersion agree on the sign, and span 0.25 eV, or 28% of r²SCAN+rVV10's value. RPBE, without dispersion, has the same sign as r²SCAN+rVV10.", "zero_point_term_to_add_eV": {"r²SCAN+rVV10": 0.13}}, {"quantity": "reverse barrier", "definition": "The energy of saddle 1 less that of the path's end. It's the largest such rise on the way back from the path's end.", "eV": {"r²SCAN+rVV10": 1.06, "HSE06-D3(BJ)": 1.0, "rev-vdW-DF2": 0.9, "RPBE": 1.04, "ωB97M-V on a cluster": 1.19}, "agreement": "The slab's 3 methods with dispersion span 0.16 eV, or 15% of r²SCAN+rVV10's value.", "zero_point_term_to_add_eV": {"r²SCAN+rVV10": 0.06}}, {"quantity": "adsorption energy", "definition": "The energy of the adsorbed complex less that of the reactants apart. It's negative where the gas binds, before it reacts. Only places near the reacting sites were searched.", "eV": {"r²SCAN+rVV10": -0.95, "HSE06-D3(BJ)": -0.89, "rev-vdW-DF2": -0.89, "RPBE": -0.47, "ωB97M-V on a cluster": -0.84}, "agreement": "The slab's 3 methods with dispersion agree on the sign, and span 0.06 eV, or 6% of r²SCAN+rVV10's value. RPBE, without dispersion, has the same sign as r²SCAN+rVV10.", "zero_point_term_to_add_eV": {"r²SCAN+rVV10": 0.16}}, {"quantity": "reaction energy", "definition": "The energy of the products apart less that of the reactants apart. It's negative where the step releases energy. The surface after was relaxed from this path's end, and may not be in its lowest form.", "eV": {"r²SCAN+rVV10": -0.05, "HSE06-D3(BJ)": 0.13, "rev-vdW-DF2": 0.0, "RPBE": 0.17, "ωB97M-V on a cluster": -0.02}, "agreement": "The slab's 3 methods with dispersion disagree on the sign, and span 0.18 eV. RPBE, without dispersion, has the opposite sign to r²SCAN+rVV10.", "zero_point_term_to_add_eV": {"r²SCAN+rVV10": 0.0}}, {"quantity": "reaction energy before anything leaves", "definition": "The energy of the path's end less that of the reactants apart.", "eV": {"r²SCAN+rVV10": -0.17, "HSE06-D3(BJ)": 0.07, "rev-vdW-DF2": -0.07, "RPBE": 0.6, "ωB97M-V on a cluster": -0.09}, "agreement": "The slab's 3 methods with dispersion disagree on the sign, and span 0.24 eV, or 141% of r²SCAN+rVV10's value. RPBE, without dispersion, has the opposite sign to r²SCAN+rVV10.", "zero_point_term_to_add_eV": {"r²SCAN+rVV10": 0.07}}, {"quantity": "desorption energy of what leaves", "definition": "The energy of the products apart less that of the path's end. It includes the surface's relaxation afterwards, and no barrier to it was searched for.", "eV": {"r²SCAN+rVV10": 0.12, "HSE06-D3(BJ)": 0.05, "rev-vdW-DF2": 0.07, "RPBE": -0.42, "ωB97M-V on a cluster": 0.07}, "agreement": "The slab's 3 methods with dispersion agree on the sign, and span 0.07 eV, or 58% of r²SCAN+rVV10's value. RPBE, without dispersion, has the opposite sign to r²SCAN+rVV10.", "zero_point_term_to_add_eV": {"r²SCAN+rVV10": -0.07}}], "rate_constants": {"about": "log₁₀ of rates in s⁻¹ over one saddle at one site, by harmonic transition-state theory. Each takes its method's energies, and r²SCAN+rVV10's quantum vibrations of the atoms that the zero-point terms cover, with those under 50 cm⁻¹ raised to that. The spread is that of the methods with dispersion. It isn't the whole error, since tunnelling, other paths, anharmonic motion and the other atoms' entropy are left out. None is given where a barrier is too low for the theory, or from a molecule that the method binds by under 3kT. They haven't been checked against measurements, and aren't rates of growth or etching.", "tables": [{"of": "From the adsorbed complex over saddle 1. The molecule can desorb instead, so this doesn't rank gases by how readily they react.", "rates": [{"celsius": 25, "log10_per_second": {"r²SCAN+rVV10": -19.1, "HSE06-D3(BJ)": -21.1, "rev-vdW-DF2": -16.9, "RPBE": -23.5, "ωB97M-V on a cluster": -20.8}, "spread_in_decades": 4.2}, {"celsius": 250, "log10_per_second": {"r²SCAN+rVV10": -6.2, "HSE06-D3(BJ)": -7.3, "rev-vdW-DF2": -4.9, "RPBE": -8.7, "ωB97M-V on a cluster": -7.1}, "spread_in_decades": 2.4}, {"celsius": 600, "log10_per_second": {"r²SCAN+rVV10": 0.6, "HSE06-D3(BJ)": 0.0, "rev-vdW-DF2": 1.4, "RPBE": -0.9, "ωB97M-V on a cluster": 0.1}, "spread_in_decades": 1.4}]}]}, "notes": ["A separate search over sites and conformers found no product of this equation alone that lies more than 0.05 eV below this path's."], "states": {"about": "All of these are r²SCAN+rVV10's, unless a key names another method. An atom's number is its place in the cell, and a bonded neighbour is any atom within about 1.3 times the sum of the covalent radii, which at a saddle can be a mere contact. Energies count from the surface before the step, with any arriving gas far away. An imaginary wavenumber is from DFT's curvature along a direction that the optimiser's model gave, so its size is roughly a lower limit. Stiff vibrations are the harmonic ones above 1300 cm⁻¹, of the atoms around the reacting bonds alone. A slab's gap and edges are those of the whole thin slab at its k-points, surface states and underside included, so they aren't the material's own. Those points omit Γ, so they can overstate even the slab's gap, and serve only to compare states. Where a molecule has no bound empty level, its LUMO is a state of its box. The dipole is the whole cell's, and is positive where its positive end is on top. Bader's charges are left out where their basins were doubtful, and on a slab with covalent bonds between like atoms, where their signs can mislead. Hirshfeld's are on another scale, and are usually several times smaller. ", "in_order": [{"state": "the surface before the step", "is": "a minimum", "lengths_Å": {"Ge49–Ge45": 2.43}, "stiff_vibrations_per_cm": [2070, 2075], "bonded_neighbours_Å": {"Ge45": "Ge49 2.43, Ge28 2.44, Ge39 2.45, Ge37 2.45", "Ge49": "F84 1.78, Ge45 2.43, Ge57 2.44, Ge55 2.44"}, "hirshfeld_charges_e": {"Ge45": -0.01, "Ge49": 0.18}, "gap_eV": {"r²SCAN+rVV10": 2.13, "HSE06-D3(BJ)": 2.48}, "band_edges_from_the_vacuum_eV": {"r²SCAN+rVV10": {"highest_filled": -5.18, "lowest_empty": -3.05}, "HSE06-D3(BJ)": {"highest_filled": -5.36, "lowest_empty": -2.88}}, "dipole_e_Å": -0.17}, {"state": "the first arriving gas", "is": "a molecule of HF", "lengths_Å": {"F85–H86": 0.92}, "stiff_vibrations_per_cm": [4055], "bonded_neighbours_Å": {"F85": "H86 0.92", "H86": "F85 0.92"}, "hirshfeld_charges_e": {"F85": -0.22, "H86": 0.22}, "homo_lumo_gap_eV": {"r²SCAN+rVV10": 9.72, "HSE06-D3(BJ)": 10.73}}, {"state": "the second arriving gas", "is": "a molecule of H₂O", "lengths_Å": {"O87–H88": 0.96}, "stiff_vibrations_per_cm": [1629, 3778, 3882], "bonded_neighbours_Å": {"O87": "H88 0.96, H89 0.96", "H88": "O87 0.96"}, "hirshfeld_charges_e": {"O87": -0.31, "H88": 0.15}, "homo_lumo_gap_eV": {"r²SCAN+rVV10": 7.19, "HSE06-D3(BJ)": 7.95}}, {"state": "the adsorbed complex", "is": "a minimum off the path, the lowest that was found with the gas whole, which may lie at another site", "energy_eV": -0.95, "lengths_Å": {"O87–H86": 1.59, "F85–H86": 0.96, "O87–H88": 0.96, "H89–F84": 1.74, "O87–F84": 2.71}, "stiff_vibrations_per_cm": [1646, 2069, 2074, 3228, 3533, 3834], "bonded_neighbours_Å": {"F84": "Ge49 1.82", "F85": "H86 0.96", "H86": "F85 0.96", "O87": "H88 0.96, H89 0.98", "H88": "O87 0.96", "H89": "O87 0.98"}, "hirshfeld_charges_e": {"F84": -0.22, "F85": -0.25, "H86": 0.11, "O87": -0.23, "H88": 0.18, "H89": 0.12}, "gap_eV": {"r²SCAN+rVV10": 2.1, "HSE06-D3(BJ)": 2.45}, "dipole_e_Å": -0.09}, {"state": "the path's start", "is": "a minimum", "energy_eV": -0.49, "lengths_Å": {"Ge49–F85": 2.96, "O87–H86": 1.47, "Ge45–H88": 4.93, "F85–H86": 0.99, "O87–H88": 0.98, "Ge49–Ge45": 2.49}}, {"state": "saddle 1", "is": "a saddle", "energy_eV": 0.9, "lengths_Å": {"Ge49–F85": 1.88, "O87–H86": 1.08, "Ge45–H88": 2.84, "F85–H86": 1.28, "O87–H88": 0.98, "Ge49–Ge45": 3.49}, "angles_deg": {"H86–F85–Ge49": 109, "Ge45–Ge49–F85": 80, "F85–H86–O87": 163, "H88–O87–H86": 103, "O87–H88–Ge45": 134, "Ge49–Ge45–H88": 57}, "stiff_vibrations_per_cm": [1501, 1658, 2023, 2050, 2060, 2856, 3427], "bonded_neighbours_Å": {"Ge45": "Ge37 2.49, Ge28 2.49, Ge39 2.51", "Ge49": "F84 1.76, F85 1.88, Ge55 2.42, Ge57 2.48", "F85": "Ge49 1.88", "H86": "O87 1.08", "O87": "H88 0.98, H89 1.01, H86 1.08", "H88": "O87 0.98"}, "hirshfeld_charges_e": {"Ge45": -0.09, "Ge49": 0.31, "F85": -0.17, "H86": 0.13, "O87": -0.1, "H88": 0.14}, "gap_eV": {"r²SCAN+rVV10": 1.92, "HSE06-D3(BJ)": 2.27}, "dipole_e_Å": -0.04}, {"state": "intermediate 1", "is": "a minimum", "energy_eV": 0.77, "lengths_Å": {"Ge49–F85": 1.84, "O87–H86": 1.03, "Ge45–H88": 2.07, "F85–H86": 1.41, "O87–H88": 1.06, "Ge49–Ge45": 3.92}}, {"state": "saddle 2", "is": "a saddle", "energy_eV": 0.79, "lengths_Å": {"Ge49–F85": 1.82, "O87–H86": 1.0, "Ge45–H88": 1.87, "F85–H86": 1.51, "O87–H88": 1.19, "Ge49–Ge45": 4.07}, "angles_deg": {"H86–F85–Ge49": 105, "Ge45–Ge49–F85": 88, "F85–H86–O87": 152, "H88–O87–H86": 108, "O87–H88–Ge45": 164, "Ge49–Ge45–H88": 44}, "imaginary_wavenumber_per_cm": 579, "stiff_vibrations_per_cm": [1404, 1563, 2054, 2057, 3069, 3234], "bonded_neighbours_Å": {"Ge45": "H88 1.87, Ge37 2.45, Ge28 2.46, Ge39 2.47", "Ge49": "F84 1.75, F85 1.82, Ge55 2.45, Ge57 2.49", "F85": "Ge49 1.82", "H86": "O87 1.00", "O87": "H89 0.99, H86 1.00, H88 1.19", "H88": "O87 1.19, Ge45 1.87"}, "hirshfeld_charges_e": {"Ge45": -0.06, "Ge49": 0.34, "F85": -0.2, "H86": 0.13, "O87": -0.14, "H88": 0.05}, "gap_eV": {"r²SCAN+rVV10": 1.9, "HSE06-D3(BJ)": 2.26}, "dipole_e_Å": -0.14}, {"state": "the path's end", "is": "a minimum", "energy_eV": -0.17, "lengths_Å": {"Ge49–F85": 1.77, "O87–H86": 0.97, "Ge45–H88": 1.55, "F85–H86": 1.73, "O87–H88": 2.69, "Ge49–Ge45": 4.27}, "stiff_vibrations_per_cm": [1642, 2017, 2064, 2068, 3612, 3750], "bonded_neighbours_Å": {"Ge45": "H88 1.55, Ge28 2.44, Ge37 2.44, Ge39 2.44", "Ge49": "F84 1.76, F85 1.77, Ge55 2.46, Ge57 2.47", "F85": "Ge49 1.77", "H86": "O87 0.97", "O87": "H89 0.96, H86 0.97", "H88": "Ge45 1.55"}, "hirshfeld_charges_e": {"Ge45": 0.06, "Ge49": 0.35, "F85": -0.21, "H86": 0.11, "O87": -0.27, "H88": -0.07}, "gap_eV": {"r²SCAN+rVV10": 2.05, "HSE06-D3(BJ)": 2.42}, "dipole_e_Å": -0.33}, {"state": "the surface after the step", "is": "a minimum", "lengths_Å": {"Ge49–F85": 1.75, "Ge45–H88": 1.54, "Ge49–Ge45": 3.98}, "stiff_vibrations_per_cm": [2055, 2071, 2075], "bonded_neighbours_Å": {"Ge45": "H88 1.54, Ge28 2.43, Ge37 2.44, Ge39 2.44", "Ge49": "F84 1.75, F85 1.75, Ge55 2.45, Ge57 2.45", "F85": "Ge49 1.75", "H88": "Ge45 1.54"}, "hirshfeld_charges_e": {"Ge45": 0.05, "Ge49": 0.35, "F85": -0.24, "H88": -0.08}, "gap_eV": {"r²SCAN+rVV10": 2.14, "HSE06-D3(BJ)": 2.49}, "band_edges_from_the_vacuum_eV": {"r²SCAN+rVV10": {"highest_filled": -5.57, "lowest_empty": -3.42}, "HSE06-D3(BJ)": {"highest_filled": -5.75, "lowest_empty": -3.25}}, "dipole_e_Å": -0.44}, {"state": "the leaving gas", "is": "a molecule of H₂O", "lengths_Å": {"O87–H86": 0.96}, "stiff_vibrations_per_cm": [1635, 3786, 3890], "bonded_neighbours_Å": {"H86": "O87 0.96", "O87": "H86 0.96, H89 0.96"}, "hirshfeld_charges_e": {"H86": 0.15, "O87": -0.31}, "homo_lumo_gap_eV": {"r²SCAN+rVV10": 7.19, "HSE06-D3(BJ)": 7.96}}]}, "structures": {"about": "Positions in Å of the reacting groups and the atoms that hold them, with the vacuum along +z. The minima and saddles are r²SCAN+rVV10's. The slab is periodic in its plane, so two bonded atoms may be printed a cell apart.", "the path's start": "Ge28 6.00 1.38 11.29; Ge37 4.00 -1.44 13.31; Ge39 8.00 -1.43 13.30; Ge45 6.00 -0.01 13.35; Ge49 6.00 1.67 15.20; Ge55 3.93 2.92 15.18; Ge57 8.07 2.92 15.17; F84 6.01 1.24 16.97; F85 5.98 -1.17 16.02; H86 6.06 -1.15 17.01; O87 6.17 -0.90 18.45; H88 6.17 0.06 18.28; H89 7.05 -1.11 18.78", "saddle 1": "Ge28 6.01 1.33 11.34; Ge37 4.13 -1.35 13.25; Ge39 7.89 -1.36 13.26; Ge45 6.00 0.26 13.59; Ge49 5.88 2.61 16.16; Ge55 3.70 3.11 15.24; Ge57 8.18 3.02 15.32; F84 5.94 3.58 17.64; F85 5.56 1.04 17.14; H86 6.59 0.27 17.06; O87 7.56 -0.13 16.81; H88 7.69 0.15 15.87; H89 7.63 -1.14 16.78", "saddle 2": "Ge28 6.01 1.38 11.31; Ge37 4.07 -1.38 13.22; Ge39 7.93 -1.42 13.19; Ge45 6.00 0.11 13.43; Ge49 5.91 2.91 16.39; Ge55 3.72 3.13 15.31; Ge57 8.17 3.10 15.37; F84 5.94 4.16 17.62; F85 5.73 1.55 17.57; H86 6.50 0.40 16.97; O87 7.08 0.01 16.25; H88 6.56 0.21 15.21; H89 7.31 -0.94 16.39", "the path's end": "Ge28 6.00 1.38 11.22; Ge37 4.00 -1.43 13.27; Ge39 8.00 -1.43 13.26; Ge45 5.99 -0.03 13.21; Ge49 5.97 2.81 16.40; Ge55 3.78 3.08 15.33; Ge57 8.19 3.05 15.36; F84 6.01 4.13 17.56; F85 5.87 1.51 17.61; H86 5.76 -0.06 16.90; O87 6.03 -0.84 16.39; H88 5.99 0.97 14.39; H89 6.83 -1.15 16.84"}, "notes_on_the_results": {"doubts": ["The path's start lies 0.46 eV above the adsorbed complex. No path up to it was converged, so a higher saddle may lie there.", "Another proposed path, which might be lower, came to nothing in DFT. The path has a hump, at which no saddle was found."]}, "run_times": ["search for the step's paths with the learned potential PET-MAD and D3(BJ) (89 atoms): 6,626 s on 16 vCPUs (AMD EPYC).", "starts for a second search with the learned potential PET-MAD and D3(BJ) (89 atoms): 196 s on 8 vCPUs (AMD EPYC).", "searches for saddles and their ends with a learned potential, and not DFT (89 atoms): 306 s on one shared H100.", "single points on a second search's paths with the learned potential PET-MAD and D3(BJ) (89 atoms): 92 s on 4 vCPUs (Intel Xeon).", "search for the lowest product with the learned potential PET-MAD and D3(BJ), 2 runs (86 to 89 atoms): 128 to 229 s each on 16 vCPUs (AMD EPYC, Intel Xeon).", "first guesses at the step's saddles with the learned potential PET-MAD and D3(BJ) (86 atoms): 283 s on 16 vCPUs (AMD EPYC).", "relaxations with a learned potential, and not DFT (86 atoms): 20 s on one shared H100.", "checks of the proposed structures with the learned potential PET-MAD and D3(BJ) (86 atoms): 12 s on 8 vCPUs (Intel Xeon).", "single points of a molecule or a capped cluster in HSE06-D3(BJ), ωB97M-V, r²SCAN+rVV10, in a triple-zeta basis, in PySCF, 6 runs (23 to 28 atoms): 233 to 348 s each on 16 vCPUs (AMD EPYC, Intel Xeon).", "single points of a molecule or a capped cluster in HSE06-D3(BJ), ωB97M-V, r²SCAN+rVV10, in a triple-zeta basis, in PySCF, 3 runs (2 to 3 atoms): 10 to 12 s each on 8 vCPUs (AMD EPYC)."]}